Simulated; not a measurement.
{"formula": "CoNi9Sb2", "space_group": "P4/mmm", "property": "Mössbauer parameters", "of": {"nucleus": "121Sb"}, "method": {"name": "r²SCAN", "program": "dft", "known_error": "In our tests its isomer shifts missed 16 measured ones by 0.5 mm/s on average, and its quadrupole couplings missed 83 measured ones of various elements, three of them Sb's, by 10% in the median."}, "notes": ["The parameters are for atoms at rest. Velocities are for the γ ray of 37.13 keV. The coupling is eQVzz, for the ground level's tabulated quadrupole moment Q of −543 mb (Stone, IAEA, INDC(NDS)-0833, 2021).", "The hyperfine field rests on the calculated magnetic order, leaves out its orbital and dipolar parts, and isn't given as a value. At Sb in Pd₂MnSb it was 15% too large (Phys. Rev. C 13, OSTI 7362589).", "The isomer shift is against InSb, from the density at the nucleus by a straight line that is fitted to the measured shifts of 16 sites. In our tests that line put InSb itself at +0.47 mm/s, and not at zero. How well it ranks similar crystals hasn't been tested.", "Spin–orbit coupling is left out, which can move the gradients at and beside Sb. In our tests it moved some heavy elements' by next to nothing, and Bi's in Bi₂Se₃ by over half.", "The gradients are those of the magnetic state, whose order, uneven filling of the orbitals or slight distortion can give a site a gradient or an asymmetry that the structure's symmetry forbids.", "The remaining notes are on the crystal's structure and ground state.", "r²SCAN puts the magnetic metals Cr, Fe and Co too low in energy beside many of their compounds, so one that has been made can seem unstable, most of all where that element is among its competing phases.", "r²SCAN can give a metal moments that are too large, or that the real one lacks, and can choose the wrong order."], "caution": "The crystal's structure or ground state is in some doubt; see the notes after the results.", "structure": {"cell": {"a": 3.648, "c": 10.787}, "sites": [["Co", "1a", 0, 0, 0], ["Ni", "1c", 0.5, 0.5, 0], ["Ni", "2e", 0, 0.5, 0.5], ["Ni", "2h", 0.5, 0.5, 0.3309], ["Ni", "4i", 0, 0.5, 0.1531], ["Sb", "2g", 0, 0, 0.3241]], "relaxed_in": "r²SCAN", "starting_structure": "a calculated one from the Alexandria database"}, "values": {"sites": {"Sb": {"isomer_shift_mm_per_s": 2.95, "quadrupole_coupling_mm_per_s": -0.99, "Vzz_1e21_V_per_m2": 2.26, "asymmetry": 0, "Vzz_axis": "along c", "contact_hyperfine_field_T": null}}}, "ground_state": {"method": "r²SCAN", "program": "dft", "energy_above_hull_meV_per_atom": 52, "magnetic_order": "ferromagnetic", "kind_of_order_is_decided_in_this_method": false}, "notes_on_the_results": {"notes": ["At Sb the calculation gives a contact hyperfine field of +8.5 T, counted as positive along the crystal's net spin moment.", "By Löwdin's projections, Sb's valence shell holds 1.61 s and 3.64 p electrons, of which the p orbital along the axis of Vzz holds 1.21 electrons, and the two across it 1.21 each on average. These counts move charge from anions to cations, so they compare only between sites with like neighbours, and to about 0.03 electron. In our tests an imbalance of under 0.2 electron followed the gradient poorly. In a few test crystals an s electron was worth about −19 mm/s of shift, and a p electron +1.", "The remaining notes are on the crystal's structure and ground state.", "The magnetic order is undecided, since the lowest states are too close to rank with confidence."]}, "run_times": {"this_property": ["r²SCAN single point with electric field gradients, 2 runs (12 atoms, spin-polarised): 46 s (588 k-points) and 86 s (1,296 k-points) on 16 vCPUs (AMD EPYC).", "r²SCAN single point (12 atoms, 784 k-points, spin-polarised): 60 s on 16 vCPUs (AMD EPYC).", "Together these used 51 vCPU-minutes."]}}